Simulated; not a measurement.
{"series": "abstraction by a radical, as the site's atoms change (reaction: CH₃(g) + H* → CH₄(g); crystal: Ge; face: (001)-2×1; cover of the other sites: H)", "what_changes": "the site's atoms", "about": "These values are gathered from the members' own records, and the series may have further members that aren't given here. A pair of members is compared in the methods that have both. The methods disagree on it if two put it in opposite orders, each by more than any stated margin, and it's otherwise too close to tell if one is within that margin. Signs are counted likewise. A percentage is null where the mean size is within the margin. Agreement between methods doesn't show that they're right.", "quantities": [{"quantity": "the adsorption energy, in eV", "methods_and_checks": ["Plane-wave PAW DFT on slabs in the DFT code, with no zero-point terms. A learned potential proposed the structures, r²SCAN+rVV10 converged them, and any other method is a single point on those. This sort of step missed our check against measurements. Against 3 measured activation energies for an H atom to take hydrogen from silicon or diamond, with zero-point terms added and the lowest of our mechanisms for each, r²SCAN+rVV10 was off by 0.15 eV on average (131% of their mean size), and too low in each. Most of that error is diamond's, as silicon has almost no barrier. RPBE has no dispersion term, so can put a state that dispersion binds, as it does a large adsorbed molecule, far too high. The methods' agreement is therefore also counted without it. A value “on a cluster” is a hybrid's on the slab, corrected to the named method on a cluster that is cut from it, and so isn't independent of that hybrid's."], "members": [{"member": "at a surface Ge atom", "r²SCAN+rVV10": -0.14, "CCSD(T) on a cluster": -0.16, "HSE06-D3(BJ)": -0.18, "rev-vdW-DF2": -0.13, "RPBE": 0.15, "ωB97M-V on a cluster": -0.17}, {"member": "at a surface Sn atom next to Ge", "note": "Its own record lists a doubt. In its adsorbed state the surface is already a radical, so the gas has begun to react.", "r²SCAN+rVV10": -0.57, "HSE06-D3(BJ)": -0.62, "rev-vdW-DF2": -0.81, "RPBE": -0.48}], "agreement": {"margin": 0.03, "all methods but CCSD(T) on a cluster and RPBE and ωB97M-V on a cluster": {"on_each_member's_sign": {"agree": 2, "disagree": 0}, "on_each_pair's_order": {"agree": 1, "disagree": 0}}, "all methods": {"on_each_member's_sign": {"agree": 1, "disagree": 1}, "on_each_pair's_order": {"agree": 1, "disagree": 0}}, "HSE06-D3(BJ) against r²SCAN+rVV10": {"on_each_member's_sign": {"agree": 2, "disagree": 0}, "on_each_pair's_order": {"agree": 1, "disagree": 0}, "mean_difference": -0.045, "mean_absolute_difference_as_percent_of_the_mean_size": 12.7, "mean_absolute_difference_in_changes_between_members_as_percent_of_their_mean_size": 2.3}, "rev-vdW-DF2 against r²SCAN+rVV10": {"on_each_member's_sign": {"agree": 2, "disagree": 0}, "on_each_pair's_order": {"agree": 1, "disagree": 0}, "mean_difference": -0.115, "mean_absolute_difference_as_percent_of_the_mean_size": 35.2, "mean_absolute_difference_in_changes_between_members_as_percent_of_their_mean_size": 58.1}, "RPBE against r²SCAN+rVV10": {"on_each_member's_sign": {"agree": 1, "disagree": 1}, "on_each_pair's_order": {"agree": 1, "disagree": 0}, "mean_difference": 0.19, "mean_absolute_difference_as_percent_of_the_mean_size": 53.5, "mean_absolute_difference_in_changes_between_members_as_percent_of_their_mean_size": 46.5}}}, {"quantity": "the reaction energy, in eV", "methods_and_checks": ["Plane-wave PAW DFT on slabs in the DFT code, with no zero-point terms. A learned potential proposed the structures, r²SCAN+rVV10 converged them, and any other method is a single point on those. This sort of step missed our check against measurements. Against 3 measured activation energies for an H atom to take hydrogen from silicon or diamond, with zero-point terms added and the lowest of our mechanisms for each, r²SCAN+rVV10 was off by 0.15 eV on average (131% of their mean size), and too low in each. Most of that error is diamond's, as silicon has almost no barrier. RPBE has no dispersion term, so can put a state that dispersion binds, as it does a large adsorbed molecule, far too high. The methods' agreement is therefore also counted without it. A value “on a cluster” is a hybrid's on the slab, corrected to the named method on a cluster that is cut from it, and so isn't independent of that hybrid's."], "members": [{"member": "at a surface Ge atom", "r²SCAN+rVV10": -1.5, "CCSD(T) on a cluster": -1.54, "HSE06-D3(BJ)": -1.61, "rev-vdW-DF2": -1.73, "RPBE": -1.7, "ωB97M-V on a cluster": -1.62}, {"member": "at a surface Sn atom next to Ge", "note": "Its own record lists a doubt.", "r²SCAN+rVV10": -1.84, "CCSD(T) on a cluster": -1.88, "HSE06-D3(BJ)": -1.93, "rev-vdW-DF2": -2.06, "RPBE": -2.04, "ωB97M-V on a cluster": -1.92}], "agreement": {"margin": 0.03, "all methods but CCSD(T) on a cluster and RPBE and ωB97M-V on a cluster": {"on_each_member's_sign": {"agree": 2, "disagree": 0}, "on_each_pair's_order": {"agree": 1, "disagree": 0}}, "all methods": {"on_each_member's_sign": {"agree": 2, "disagree": 0}, "on_each_pair's_order": {"agree": 1, "disagree": 0}}, "HSE06-D3(BJ) against r²SCAN+rVV10": {"on_each_member's_sign": {"agree": 2, "disagree": 0}, "on_each_pair's_order": {"agree": 1, "disagree": 0}, "mean_difference": -0.1, "mean_absolute_difference_as_percent_of_the_mean_size": 6.0, "mean_absolute_difference_in_changes_between_members_as_percent_of_their_mean_size": 5.9}, "rev-vdW-DF2 against r²SCAN+rVV10": {"on_each_member's_sign": {"agree": 2, "disagree": 0}, "on_each_pair's_order": {"agree": 1, "disagree": 0}, "mean_difference": -0.225, "mean_absolute_difference_as_percent_of_the_mean_size": 13.5, "mean_absolute_difference_in_changes_between_members_as_percent_of_their_mean_size": 2.9}, "CCSD(T) on a cluster against r²SCAN+rVV10": {"on_each_member's_sign": {"agree": 2, "disagree": 0}, "on_each_pair's_order": {"agree": 1, "disagree": 0}, "mean_difference": -0.04, "mean_absolute_difference_as_percent_of_the_mean_size": 2.4, "mean_absolute_difference_in_changes_between_members_as_percent_of_their_mean_size": 0.0}, "RPBE against r²SCAN+rVV10": {"on_each_member's_sign": {"agree": 2, "disagree": 0}, "on_each_pair's_order": {"agree": 1, "disagree": 0}, "mean_difference": -0.2, "mean_absolute_difference_as_percent_of_the_mean_size": 12.0, "mean_absolute_difference_in_changes_between_members_as_percent_of_their_mean_size": 0.0}, "ωB97M-V on a cluster against r²SCAN+rVV10": {"on_each_member's_sign": {"agree": 2, "disagree": 0}, "on_each_pair's_order": {"agree": 1, "disagree": 0}, "mean_difference": -0.1, "mean_absolute_difference_as_percent_of_the_mean_size": 6.0, "mean_absolute_difference_in_changes_between_members_as_percent_of_their_mean_size": 11.8}}}]}